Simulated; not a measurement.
{"formula": "Be2TeSe", "space_group": "I-42d", "property": "self-trapping of a carrier as a small polaron", "of": {"carrier": "hole"}, "method": {"name": "r²SCAN supercell at one k-point, searched from several distortions in PBEsol, with the carrier's self-interaction avoided by taking its energy from an orbital of the distorted, neutral cell and its forces from a run with a twentieth of it", "program": "VASP 6.6.1, with our DFT code for the permittivities", "known_error": "In 34 cases in oxides and halides, of which only three were free holes, it agreed with measurement on whether a carrier traps itself."}, "notes": ["A starting distortion around a single atom was calculated for Te and Se, and for no other element.", "The values leave out spin–orbit coupling.", "The remaining notes are on the crystal's structure and ground state.", "The gap in r²SCAN is typically 20 to 30% too narrow, by our tests.", "With spin–orbit coupling a gap in r²SCAN is usually too narrow, so it needn't be nearer the real one than the gap without."], "structure": {"cell": {"a": 5.412, "c": 10.811}, "sites": [["Be", "8d", 0.2779, 0.25, 0.125], ["Te", "4a", 0, 0, 0], ["Se", "4b", 0, 0, 0.5]], "relaxed_in": "r²SCAN", "starting_structure": "a calculated one from the Alexandria database"}, "values": {"trapping_energy_eV": 0.0}, "ground_state": {"method": "r²SCAN", "program": "our DFT code", "energy_above_hull_meV_per_atom": 28, "magnetic_order": "none"}, "notes_on_the_results": {"notes": ["The supercell has 48 atoms, and its images lie 10.1 Å apart. In that cell, at one mean-value k-point, away from Γ, VASP relaxed four starting distortions with PBEsol, in which none bound the hole, and then the likeliest of them with r²SCAN. In r²SCAN, at that k-point, the undistorted cell's highest filled orbital is 47% on Te, 40% on Se and 13% on Be, counting only what lies within spheres about the atoms.", "No self-trapped hole was found. From the likeliest starting structure it spread too far to count as localised in both functionals, even when the forces that it exerts on the atoms were artificially increased. So the trapping energy is given as 0. A large polaron, wider than the cell, isn't ruled out."]}, "run_times": {"this_property": ["Our DFT code, r²SCAN single point (8 atoms, 75 k-points): 6 s on 4 vCPUs (Intel Xeon Platinum 8375C).", "Our DFT code, r²SCAN DFPT Γ-point phonons, permittivity and Born charges with their ground state (8 atoms, 5×5×5 k-mesh, further k-points of its own for the field's response): 16 s on 16 vCPUs (AMD EPYC)."]}}